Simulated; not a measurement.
{"formula": "CuGaS2", "space_group": "I-42d", "property": "relaxed structure and ground state", "method": {"name": "r²SCANh", "program": "dft", "in_general": "The crystal is relaxed with density functional theory in a plane-wave PAW code, using r²SCANh, a hybrid of r²SCAN with a tenth of exact exchange, with spin. DFT starts from a learned potential's guess (PET-MAD or PET-OMat) where that lies near the starting structure, and from the starting structure too where the guess goes far. A few collinear magnetic orders are tried wherever a moment survives, and the relaxation keeps the starting symmetry unless such an order lowers it. All this is at 0 K, for perfectly ordered crystals, without zero-point energy, spin–orbit coupling, a Hubbard U or long-range dispersion forces. Here r²SCAN relaxes each crystal first and searches its magnetic orders. r²SCANh then relaxes it again on a coarser k-mesh, and its energy is corrected to the usual mesh by the change that r²SCAN shows between the two. That leaves an error of about 2 meV per atom in an insulator, and up to 20 in a metal. Where both functionals give a crystal no moments and a gap of over 0.15 eV, and r²SCAN shows that the coarser mesh displaces its structure, that is corrected in the same way."}, "values": {"volume_Å3_per_atom": 18.59, "density_g_per_cm3": 4.41, "formation_energy_eV_per_atom": -0.76, "band_gap_eV": 2.03, "least_direct_gap_eV": 2.03, "magnetic_order": "none"}, "structure": {"cell": {"a": 5.324, "c": 10.495}, "sites": [["Cu", "4a", 0, 0, 0], ["Ga", "4b", 0, 0, 0.5], ["S", "8d", 0.2527, 0.25, 0.125]], "relaxed_in": "r²SCANh", "starting_structure": "a measured one from the Crystallography Open Database", "before_relaxation": {"space_group": "I-42d", "cell": {"a": 5.347, "c": 10.474}, "sites": [["Cu", "4a", 0, 0, 0], ["Ga", "4b", 0, 0, 0.5], ["S", "8d", 0.2538, 0.25, 0.125]]}}, "measured": ["Measured at an unlisted temperature: a = 5.347 Å and c = 10.474 Å (Abrahams and Bernstein, The Journal of Chemical Physics, 1973; COD 9009886). The relaxed volume is 0.7% smaller. In the measured cell, the relaxed fractional coordinates put every atom within 0.01 Å of its measured place."], "notes_on_the_results": {"notes": ["Relaxed CuGaS₂: space group I-42d, 8 atoms in the primitive cell, 18.59 Å³ per atom, 4.41 g/cm³", "Neighbours: Cu has 4 S at 2.30 Å [CuS₄ tetrahedron]. Ga has 4 S at 2.29 Å [GaS₄ tetrahedron]. S has 2 Ga at 2.29 Å and 2 Cu at 2.30 Å. The shortest Cu–Cu distance is 3.74 Å, Cu–Ga 3.74 Å and Ga–Ga 3.74 Å.", "Formation energy: −0.760 eV per atom, from fcc Cu (space group Fm-3m), α-Ga (space group Cmce) and orthorhombic S₈ (space group Fddd).", "Magnetism: no moments.", "r²SCAN had relaxed the crystal to 18.59 Å³ per atom.", "Band gap (r²SCANh): 2.03 eV, direct, at Γ. On this structure r²SCAN's gap is 1.30 eV, and direct."]}, "run_times": {"this_calculation": ["r²SCAN single point, 4 runs (8 atoms): from 3 s (32 k-points) to 11 s (75 k-points, spin-polarised) on 4 vCPUs, summing to 25 s.", "r²SCAN relaxation (8 atoms, 75 k-points, 4 steps): 11 s on 4 vCPUs (Intel Xeon 6975P-C).", "r²SCANh relaxation (8 atoms, 32 k-points, 4 steps): 44 s on 16 vCPUs (AMD EPYC).", "r²SCAN single point with band energies, 2 runs (8 atoms, 75 k-points): 4 s (bands at 3 k-points) and 10 s (bands at 61 k-points) on 4 vCPUs (AMD EPYC).", "r²SCANh single point (8 atoms, 5×5×5 k-mesh): 35 s on 16 vCPUs (AMD EPYC).", "Together these used 24 vCPU-minutes."]}}